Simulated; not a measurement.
{"formula": "Ca4BiAsBr2", "space_group": "P2/m", "property": "refractive index and optical absorption", "method": {"name": "r²SCAN with spin–orbit coupling, by independent particles, with the shift that would give HSE06's gap without the coupling, and without excitons, local fields or phonons", "program": "dft", "known_error": "In our tests it missed 15 measured gaps of compounds of Tl, Pb or Bi by 0.4 eV on average, mostly too low, and eight refractive indices were 4% too high."}, "notes": ["Each transition is smeared by 0.1 eV, which limits how well an onset is placed.", "The remaining notes are on the crystal's structure and ground state.", "Without spin–orbit coupling, the gap in r²SCAN+rVV10 of a compound of Pb, Bi or Po can be far wider than the real one, as it is in PbTe and Bi₂Te₃.", "With spin–orbit coupling a gap in r²SCAN+rVV10 is usually too narrow, so it needn't be nearer the real one than the gap without."], "caution": "Some of these results are doubtful; see the notes after them.", "values": {"refractive_index_at_long_wavelengths": 2.54, "electronic_permittivity": 6.45, "refractive_index_at_589_nm": 2.87, "refractive_index_at_589_nm_by_polarisation": {"along b": 2.77, "nearly perpendicular to the bc plane": 2.78, "at 4° from c": 3.06}, "birefringence_at_long_wavelengths": 0.102, "birefringence_at_589_nm": 0.287, "abbe_number": null, "onset_of_direct_absorption_at_1_per_μm_eV": 1.19, "onset_above_band_gap_eV": 0.2, "onset_of_direct_absorption_at_10_per_μm_eV": 2.29, "direct_absorption_at_589_nm_per_μm": 7.3, "efficiency_of_an_ideal_solar_cell_0.5_μm_thick_by_direct_absorption_percent": 25.7}, "structure": {"cell": {"a": 7.492, "b": 4.43, "c": 7.72, "beta": 110.22}, "sites": [["Ca", "2m", 0.2152, 0, 0.7273], ["Ca", "2n", 0.2202, 0.5, 0.2554], ["Bi", "1a", 0, 0, 0], ["As", "1f", 0, 0.5, 0.5], ["Br", "1e", 0.5, 0.5, 0], ["Br", "1g", 0.5, 0, 0.5]], "relaxed_in": "r²SCAN+rVV10", "starting_structure": "a calculated one from the Alexandria database"}, "ground_state": {"method": "r²SCAN+rVV10", "program": "dft", "energy_above_hull_meV_per_atom": 73, "magnetic_order": "none"}, "notes_on_the_results": {"notes": ["Every transition is moved up by 0.17 eV, which without the coupling would make the least direct gap 1.27 eV, as in HSE06. The coupling narrows r²SCAN's least direct gap by 0.27 eV, to 0.82 eV, which the shift makes 1.00 eV. It narrows r²SCAN's band gap by 0.27 eV, and the same change turns the 1.27 eV in HSE06 into 1.00 eV.", "Some polarisation reaches 1 per μm at 1.05 eV, and at 1.63 eV all of them do, a spread of 0.58 eV. The first polarisation lies along b and the last at 3° from a, 90° apart.", "Up to 8 eV, the mean ε₂, smoothed by 0.1 eV, has peaks of 6.4 at 4.1 eV and 6.2 at 5.3 eV.", "Light of 589 nm lies above the direct gap, so the index there is the real part of a complex one, which we haven't tested and which can change fast with the wavelength. The mean index rises by 0.0853 from 656 to 486 nm, for an Abbe number of 22.0, which doesn't count, since the crystal absorbs at or near those wavelengths.", "Sunlight (AM1.5G) offers 48.4 mA/cm² above the band gap of 1.00 eV, of which a film 500 nm thick on a mirror, with no reflection at its front, absorbs 39.7. With only the radiative loss of a perfect absorber with that gap, a film's efficiency would be 25.7%.", "Without the coupling, by the same functional and shift, absorption would reach 1 per μm at 1.42 eV, which is 0.15 eV above its band gap of 1.27 eV; the spread between polarisations would be 0.79 eV; at 589 nm the absorption would be 4.4 per μm and the index 2.93; a film's efficiency would be 27.2%."]}, "run_times": {"this_property": ["r²SCAN single point, 2 runs (8 atoms): 5 s (45 k-points) and 15 s (168 k-points) on 4 vCPUs.", "r²SCAN single point with band energies, 2 runs (8 atoms, 45 k-points): 19 s (bands at 27 k-points) and 27 s (bands at 108 k-points) on 4 vCPUs (Intel Xeon).", "HSE06 single point with band energies (8 atoms, 54 k-points, bands at 6 k-points): 26 s on 16 vCPUs (Intel Xeon).", "r²SCAN+SOC single point with band energies (8 atoms, 45 k-points, with a search for the band edges over many further k-points): 7 s on 16 vCPUs (Intel Xeon).", "r²SCAN+SOC single point with independent-particle optics (8 atoms, 252 k-points, 2,016-point k-mesh for the optics, 210 bands): 8.9 min on 16 vCPUs (Intel Xeon).", "r²SCAN single point with independent-particle optics (8 atoms, 252 k-points, 2,016-point k-mesh for the optics, 105 bands): 36 s on 16 vCPUs (Intel Xeon).", "r²SCAN single point with independent-particle optics (8 atoms, 80 k-points, 105 bands, k·p interpolation between the k-points): 89 s on 4 vCPUs (Intel Xeon).", "Together these used 2.8 vCPU-hours."]}}